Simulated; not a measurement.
{"material": "amorphous Si₆₀Na₂₂Sr₁₁Y₇ oxide", "family": "silicate glasses and oxynitrides", "design": {"base": "Si", "second": "Sr", "second_percent": 11, "third": "Na", "third_percent": 22, "fourth": "Y", "fourth_percent": 7, "nitrogen": 0}, "nominal_atomic_percent": {"Na": 8.71, "O": 60.4, "Si": 23.76, "Sr": 4.36, "Y": 2.77}, "method": "One cell of this glass, which learned potentials quenched from the melt and DFT then relaxed. One cell's values scatter about the glass's. Springs kept the hot anions from pairing. So fast a quench leaves more disorder than a real glass has, and the composition may really crystallise or unmix. VASP then calculated the cells in r²SCAN+rVV10 at one k-point, without spin. A cell counts as relaxed if no force is over 0.15 eV/Å. A learned potential proposes how the ions follow a strain or a field, and directions in which it slides are pinned. That can leave one cell's modulus a fifth too high. The moduli are Voigt's averages, an upper bound. Neighbours are counted within 1.32 times the cation's usual distance to its three nearest anions, and their means are over the cations. The mean bond length averages each kind of bond's median. The formation energy is from the elements' crystals and molecules, whose runs had their own cutoff and k-meshes, with no correction. The electrons' responses are plain r²SCAN's. The spectrum is of independent electrons on a finer mesh, with the empty bands raised by HSE06's shift. Tauc's line is fitted where α is 30,000 to 200,000 per cm, and no gap is given where it ends well below the cells' lowest transitions. The index is at 633 nm, from ε∞ in a finite field, with that spectrum's dispersion.", "check_against_measurements": {"summary": "Against measurements on dense films and bulk glasses of oxides and oxynitrides, this method's mean error, and its root-mean-square error in a change, were: density 1% low and 5% (45 cases); Young's modulus 18% low and 21% (29 cases); index 1% high and 3% (34 cases); dielectric constant κ 3% low and 37% (76 cases); Tauc gap 13% low and 23% (31 cases, and 1 with no value). Over amorphous materials of all sorts, they were 1% high and 2% for 50 bond lengths, and 1% high and 13% for 53 coordination numbers. No formation energy or thermal conductivity was compared.", "properties": {"density": {"bar": "met", "least_change_taken_as_resolved": "12%"}, "Young's modulus": {"bar": "missed, with an error in a change of 21% (23% among films), against a bar of 11% and 64% for predicting no change", "least_change_taken_as_resolved": "26%"}, "refractive index": {"bar": "missed, with an error in a change of 4.1% among films, against a bar of 3.5% and 19% for predicting no change", "least_change_taken_as_resolved": "7%"}, "dielectric constant κ": {"bar": "missed, with an error in a change of 37% (45% among films), against a bar of 15% and 90% for predicting no change", "least_change_taken_as_resolved": "57%"}, "Tauc gap": {"bar": "missed, with an error in a change of 23%, against a bar of 9% and 39% for predicting no change", "least_change_taken_as_resolved": "26%"}, "mean bond length": {"bar": "missed, with an error in a change of 2.7% among films, against a bar of 2% and 22% for predicting no change", "least_change_taken_as_resolved": "4%"}, "mean coordination number": {"bar": "missed, with an error in a change of 13% (15% among films), against a bar of 10% and 69% for predicting no change", "least_change_taken_as_resolved": "17%"}}}, "atoms_in_the_cell": {"Na": 9, "O": 61, "Si": 24, "Sr": 4, "Y": 3}, "density_g_per_cm3": 2.805, "youngs_modulus_gpa": 49.289, "mean_coordination": 4.7, "mean_bond_length_angstrom": 2.036, "formation_energy_ev_per_atom": -2.967, "bulk_modulus_gpa": 25.259, "shear_modulus_gpa": 20.978, "failures": [], "structure_from_the_learned_potential": {"cubic_cell_side_angstrom": 11.535, "positions_angstrom": {"Na": [[8.534, 2.772, 8.472], [4.183, 9.114, 0.074], [4.152, 0.628, 2.721], [7.949, 2.44, 2.914], [10.133, 9.399, 8.521], [0.524, 1.06, 4.752], [0.852, 3.822, 5.85], [7.07, 9.548, 1.873], [9.065, 6.111, 3.667]], "O": [[0.428, 9.56, 2.133], [5.375, 4.067, 10.794], [6.281, 2.71, 8.558], [1.663, 9.723, 8.68], [4.768, 0.329, 4.995], [2.383, 10.39, 0.49], [2.796, 1.961, 0.843], [10.72, 4.648, 3.079], [5.357, 10.777, 7.26], [10.544, 9.902, 4.37], [2.384, 2.239, 4.682], [7.453, 7.051, 2.295], [8.346, 2.818, 10.884], [1.613, 6.029, 0.867], [9.696, 10.542, 10.46], [4.827, 6.534, 7.134], [5.18, 1.503, 10.738], [5.4, 5.743, 3.641], [2.842, 7.407, 3.853], [3.77, 8.169, 8.965], [2.607, 4.63, 7.352], [9.288, 9.561, 2.0], [10.94, 8.128, 6.383], [4.037, 9.291, 5.305], [4.532, 3.102, 3.019], [10.957, 5.843, 7.654], [0.916, 6.09, 5.437], [1.654, 7.359, 7.563], [7.465, 9.044, 11.104], [0.057, 5.586, 10.226], [5.394, 6.074, 0.878], [5.582, 6.459, 9.757], [9.872, 7.441, 9.556], [1.662, 7.606, 10.268], [7.648, 10.499, 8.785], [6.165, 8.514, 8.286], [5.287, 10.627, 9.897], [6.777, 4.34, 2.388], [0.672, 3.208, 1.583], [6.766, 3.233, 4.706], [3.704, 2.899, 9.146], [9.925, 4.606, 0.6], [9.823, 2.254, 1.799], [2.849, 10.044, 3.042], [0.452, 1.119, 11.489], [1.444, 9.166, 5.066], [10.71, 7.557, 3.067], [1.106, 3.134, 8.933], [2.562, 5.049, 10.102], [9.34, 4.78, 9.459], [1.16, 0.66, 8.455], [2.473, 4.679, 3.557], [10.37, 1.758, 9.185], [4.375, 4.053, 5.18], [2.825, 11.119, 6.728], [7.628, 5.456, 11.221], [1.255, 0.516, 2.384], [11.349, 2.161, 6.715], [0.131, 10.605, 6.683], [5.353, 11.027, 1.013], [7.486, 0.162, 11.079]], "Si": [[8.816, 4.309, 10.956], [11.492, 9.424, 5.564], [1.706, 10.509, 1.906], [2.829, 8.951, 4.242], [5.849, 0.075, 11.176], [0.11, 1.988, 8.253], [6.029, 5.54, 10.981], [10.545, 9.166, 2.852], [3.263, 3.38, 4.108], [2.475, 3.983, 8.796], [6.347, 5.933, 2.27], [10.614, 3.648, 1.817], [5.738, 4.059, 3.805], [2.171, 8.19, 8.863], [0.333, 6.806, 6.737], [5.097, 7.324, 8.463], [4.279, 10.763, 5.997], [1.452, 6.073, 10.81], [1.475, 10.908, 7.567], [5.259, 2.807, 9.742], [6.093, 10.096, 8.54], [10.399, 6.004, 9.202], [8.129, 10.295, 10.394], [1.252, 1.711, 1.208]], "Sr": [[5.384, 2.207, 6.393], [9.171, 7.625, 0.423], [2.675, 0.567, 10.409], [3.376, 4.235, 1.048]], "Y": [[3.373, 5.976, 5.688], [0.903, 6.163, 3.054], [9.827, 1.141, 11.197]]}}, "structure_relaxed_by_dft": {"cubic_cell_side_angstrom": 11.356, "positions_angstrom": {"Na": [[8.39, 2.885, 8.432], [4.175, 8.821, 0.279], [4.039, 0.615, 2.671], [7.55, 2.286, 2.134], [9.79, 9.277, 8.236], [0.245, 0.966, 4.509], [0.538, 3.743, 5.283], [6.949, 9.378, 1.967], [8.838, 5.89, 3.743]], "O": [[0.489, 9.169, 2.123], [5.23, 4.053, 10.697], [6.172, 2.764, 8.464], [1.974, 9.737, 8.615], [4.827, 0.357, 4.836], [2.359, 10.145, 0.468], [2.804, 1.829, 0.923], [10.664, 4.501, 3.261], [5.312, 10.706, 7.161], [10.478, 9.878, 4.291], [2.227, 2.014, 4.381], [7.285, 7.015, 2.355], [8.168, 2.783, 10.949], [1.573, 6.069, 0.975], [9.61, 10.289, 10.346], [5.264, 6.183, 6.793], [5.115, 1.471, 10.596], [5.272, 5.581, 3.64], [2.919, 7.263, 3.773], [3.689, 7.805, 8.115], [2.717, 4.823, 7.387], [9.17, 9.508, 1.96], [10.586, 7.945, 6.155], [4.07, 9.15, 5.243], [4.462, 2.981, 2.909], [10.62, 5.685, 7.545], [0.965, 6.025, 5.46], [1.146, 7.442, 7.754], [7.302, 8.87, 10.995], [11.344, 6.075, 10.167], [5.211, 6.162, 0.858], [5.414, 6.393, 9.545], [9.324, 7.363, 9.265], [2.144, 7.592, 10.216], [7.577, 10.342, 8.674], [6.134, 8.377, 8.06], [5.201, 10.405, 9.773], [6.576, 4.32, 2.176], [0.718, 3.173, 1.573], [6.848, 3.138, 4.416], [3.547, 2.855, 9.1], [9.739, 4.606, 0.821], [9.747, 2.157, 1.862], [2.812, 9.907, 3.041], [0.496, 1.158, 11.221], [1.455, 8.895, 5.059], [10.406, 7.413, 3.139], [0.964, 3.255, 8.661], [2.376, 4.954, 10.085], [9.306, 4.66, 9.517], [1.18, 0.77, 8.264], [2.465, 4.567, 3.644], [10.157, 1.728, 8.994], [4.36, 3.714, 5.158], [2.788, 11.04, 6.479], [7.47, 5.445, 11.087], [1.061, 0.391, 2.293], [11.069, 2.135, 6.49], [0.149, 10.333, 6.703], [5.286, 10.837, 1.081], [7.403, 0.142, 10.959]], "Si": [[8.658, 4.279, 10.975], [11.318, 9.239, 5.502], [1.665, 10.251, 1.872], [2.849, 8.789, 4.215], [5.763, 0.038, 11.048], [0.055, 2.022, 8.03], [5.87, 5.544, 10.816], [10.368, 9.014, 2.846], [3.212, 3.171, 4.062], [2.394, 4.004, 8.701], [6.163, 5.919, 2.246], [10.495, 3.575, 1.947], [5.688, 3.904, 3.647], [2.242, 8.125, 8.692], [0.189, 6.69, 6.68], [5.167, 7.085, 8.078], [4.272, 10.661, 5.86], [1.476, 6.176, 10.738], [1.531, 10.806, 7.442], [5.122, 2.798, 9.632], [6.024, 9.932, 8.404], [10.111, 6.018, 9.078], [8.034, 10.081, 10.284], [1.238, 1.645, 1.203]], "Sr": [[5.797, 2.051, 6.219], [9.076, 7.515, 0.444], [2.675, 0.489, 10.23], [3.232, 4.159, 1.069]], "Y": [[3.528, 5.769, 5.551], [0.921, 6.172, 3.13], [9.715, 1.09, 11.017]]}}, "run_times": ["melt and quench on the learned potential PET-MAD-S 1.6 (with VASP's single points, to correct its pressure), 6 runs (99 to 103 atoms): 3,937 to 8,478 s each on 4 vCPUs (AMD EPYC, Intel Xeon).", "r²SCAN+rVV10 relaxation in VASP, 6 runs (99 to 103 atoms): 788 to 7,534 s each on 16 vCPUs (AMD EPYC, Intel Xeon).", "r²SCAN response to a field in VASP, 4 runs (99 to 103 atoms): 1,985 to 2,696 s each on 16 vCPUs (AMD EPYC).", "r²SCAN+rVV10 force constants in VASP, 4 runs (99 to 103 atoms): 1,210 to 1,617 s each on 16 vCPUs (AMD EPYC).", "r²SCAN+rVV10 elastic constants in VASP, with no result: 1,996 s on 16 vCPUs (AMD EPYC).", "HSE06 levels in VASP, 4 runs (99 to 103 atoms): 190 to 366 s each on 16 vCPUs (AMD EPYC, Intel Xeon).", "r²SCAN optical spectrum in VASP, 4 runs (99 to 103 atoms): 738 to 917 s each on 16 vCPUs (AMD EPYC).", "r²SCAN response to a field in VASP (again, by damped steps, as the Born charges had missed their sum rule) (103 atoms): 1,936 s on 16 vCPUs (AMD EPYC).", "r²SCAN+rVV10 elastic constants in VASP, 5 runs (99 to 103 atoms): 1,573 to 3,048 s each on 16 vCPUs (AMD EPYC)."]}